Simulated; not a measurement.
{"formula": "Y3RhAu2In3", "space_group": "P-62m", "property": "phonon-limited electrical resistivity", "method": {"name": "Harmonic phonons and their coupling to the electrons by linear response in PBEsol, with spin–orbit coupling, and then the Boltzmann equation, whose result our own script scales to the converged plasma energy", "program": "dft", "known_error": "In our tests on 16 heavy metals it gave 0.6 to 1.3 times the measured resistivities, and typically 0.85 times."}, "notes": ["The mesh of phonons stands for a supercell 12 Å wide. The electrons' smearing of 0.4 eV, with which the phonons were calculated, can hide a weak charge-density wave. For the sums over the Fermi surface, the phonons and their coupling were interpolated onto a much denser mesh.", "The resistivity that is given without an axis is the inverse of the conductivity's mean over directions, the mean free path is a mean too, and the plasma energy a root mean square.", "In our tests on 19 superconductors, which were without spin–orbit coupling, λ in PBEsol missed the value inferred from experiment by a factor of 1.4 on average.", "It's in PBEsol since we don't run r²SCAN's linear response with spin–orbit coupling."], "caution": "Some of these results are doubtful; see the notes after them.", "structure": {"cell": {"a": 7.698, "c": 3.895}, "sites": [["Y", "3f", 0.4018, 0, 0], ["Rh", "1a", 0, 0, 0], ["Au", "2d", "1/3", "2/3", 0.5], ["In", "3g", 0.7478, 0, 0.5]], "relaxed_in": "r²SCAN", "starting_structure": "a calculated one from the Open Quantum Materials Database"}, "values": {"resistivity_300K_microohm_cm": 58, "resistivity_by_axis_300K_microohm_cm": {"a": 91, "c": 33}, "resistivity_rise_300K_percent_per_K": 0.34, "resistivity_77K_microohm_cm": 12, "resistivity_of_8nm_wire_along_best_of_three_axes_300K_microohm_cm": 38, "current_weighted_mean_free_path_300K_nm": 4.4, "drude_lifetime_300K_fs": 7.5, "electronic_thermal_conductivity_by_wiedemann_franz_300K_W_per_m_K": 13, "plasma_energy_eV": 3.4, "plasma_energy_by_axis_eV": {"a": 2.4, "c": 4.8}, "root_mean_square_fermi_speed_1e6_m_per_s": 0.39, "states_of_both_spins_at_fermi_level_per_eV_per_atom": 0.62, "electron_phonon_coupling_lambda": 0.48, "transport_electron_phonon_coupling": 0.64, "phonon_energy_below_which_half_of_the_transport_coupling_lies_meV": 8.2, "phonon_energy_below_which_half_of_the_resistivity_at_77K_lies_meV": 5.8}, "ground_state": {"method": "r²SCAN", "program": "dft", "energy_above_hull_meV_per_atom": 0, "magnetic_order": "none"}, "notes_on_the_results": {"notes": ["The values aren't for the structure given, but for the one to which it relaxes again in PBEsol without spin–orbit coupling, where its volume is 2.7% smaller.", "In μΩ cm, the resistivity is 1207 times the transport coupling, λ_tr, over the square of the plasma energy in eV, times 0.98 for how fully 300 K excites the phonons, and times 0.87 for the rest: the current favours the states that scatter least, and the bands change within kT of the Fermi level. The rise with temperature and the value at 77 K are by Ziman's formula, which at 77 K lay 10 to 80% above the full Boltzmann equation in our tests.", "The wire is a square one along c, the best of three directions at right angles, whose walls scatter every electron diffusely. Wires in other directions may differ: in our two tests on cubic metals, they gave up to 7% more in NiAl, and about twice as much in ReO₃.", "The mean free path isn't scaled to the converged plasma energy, and its convergence with the mesh for the Fermi surface wasn't checked. With an eighth of the points on the mesh for the Fermi surface, the resistivity comes out within 1%, and the wire's differs by 1%. The full mesh's density of states is within 3% of the converged one. The phonons' own mesh wasn't refined. At q = (0, 0, 0.5) and q = (0.5, 0, 0.5) in the reciprocal axes of the cell that is given, where a distortion would double the primitive cell, the phonons are merely interpolated, so an instability there could be missed. Correcting the interpolated phonons on a finer mesh of k-points moves λ by an estimated 17%, so it is rougher than usual."]}, "run_times": {"this_property": ["PBEsol single point, 2 runs (9 atoms): 5 s (54 k-points) and 24 s (637 k-points) on 4 vCPUs (Intel Xeon).", "PBEsol relaxation (9 atoms, 250 k-points, 6 steps): 15 s on 4 vCPUs (Intel Xeon).", "PBEsol+SOC DFPT electron–phonon coupling with its ground state, Boltzmann resistivity and Eliashberg equations (9 atoms, 324 k-points, 12-point q-mesh, 6,144-point fine k- and q-mesh): 57 min on 60 vCPUs (Intel Xeon).", "Together these used 57 vCPU-hours."]}}